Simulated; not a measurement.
{"material": "amorphous Ti₀.₈Tb₀.₂O₁.₃₈N₀.₃₅ on 4H-SiC", "family": "amorphous insulators on GaN and silicon carbide", "design": {"channel": "4H-SiC", "host": "Ti", "guest": "Tb", "share": 0.2, "nitrogen": 0.2}, "what": "one periodic stack of amorphous Ti₀.₈Tb₀.₂O₁.₃₈N₀.₃₅ and 4H-SiC(0001), with two interfaces", "formula": "Tb7Ti29C120H24N15O58Si120", "method": "Quenched from the melt with the learned potential PET-MAD, and partly relaxed in r²SCAN (our DFT code) with the channel's inner planes held. The barriers use this stack's line-up, HSE06 edges for the channel, and dielectric-dependent PBE0 edges for the vibrating glass. The channel is two mirrored halves, whose backs are capped with hydrogen and face each other across a gap.", "check_against_measurements": {"summary": "Barriers for holes were compared with 18 photoemission values from three groups, mostly of simple oxides on GaN. A change of insulator within one group's values was 0.63 eV off, against 1.03 eV for predicting no change, but among the metal oxides alone it was hardly better than predicting no change. Barriers for electrons failed the same check (1.6 eV off, no better than no change), and oxynitrides, the interface's own dipole and the other properties are unchecked.", "properties": {"barrier for holes": {"bar": "missed, with an error in a change of 0.63 eV, where 0.5 was allowed and predicting no change gives 1.03", "least_change_taken_as_resolved": "0.65 eV"}}, "failed": {"barrier for electrons": "an error in a change of 1.63 eV, against a bar of 0.50 and 1.60 for predicting no change"}}, "known_limit": "Against 12 measured cases on GaN and SiC, ten of this method's conduction edges were within about 0.8 eV, as often high as low. MgO's was about 3 eV too low, and that of an oxide of Al and Ti 1.5 eV too high. So a change in the barrier for electrons between insulators was no better than predicting none. Where our DFT code holds a lanthanide's 4f shell in the core, it uses pslibrary's PAW files with an added f projector. That projector was set by agreement with VASP, so a repeat in VASP isn't wholly independent.", "caveats": ["The learned potential treated Tb as Y. DFT has Tb with its 4f shell in the core, so the edges leave out any 4f levels.", "By our own rule, a cell is partly crystallised if its cations' strongest Bragg peak is over half a perfect crystal's. Glassy ones have 0.15 to 0.4 of it, and some lie between.", "The hybrid's gaps of these glasses can miss those of real films by about 2 eV either way. Silica's is 9.9 eV against a measured 8.9 (Afanas'ev and Stesmans, 2000), and MgO's barriers on GaN are 2.3 eV for holes and 0.1 for electrons, against a measured 1.2 and 2.8 (Supardan and colleagues, 2019)."], "quench_ps": 13.8, "partly_crystallised": false, "strongest_bragg_peak_of_the_cations": 0.285, "barriers_ev": {"electrons": -0.318, "holes": 0.794}, "r2scan_gap_at_one_k_point_ev": 1.277, "largest_force_left_ev_angstrom": 0.068, "structure_from_learned_potential": {"lattice_angstrom": [[9.228, 5.328, 0.0], [-9.228, 5.328, 0.0], [0.0, 0.0, 43.008]], "sites_fractional": [["Si", 0.9971, 0.5026, 0.6375], ["Si", 0.1671, 0.8342, 0.6371], ["Si", 0.0001, 0.0056, 0.6384], ["Si", 0.1669, 0.3331, 0.6381], ["Si", 0.328, 0.6646, 0.6378], ["Si", 0.3289, 0.1663, 0.6373], ["Si", 0.4993, 0.5048, 0.6375], ["Si", 0.6667, 0.8331, 0.6384], ["Si", 0.4992, 0.0046, 0.6377], ["Si", 0.666, 0.3334, 0.6364], ["Si", 0.8288, 0.6658, 0.6371], ["Si", 0.8291, 0.1668, 0.6374], ["C", 0.1646, 0.6671, 0.6224], ["C", 0.3324, 0.0012, 0.6224], ["C", 0.165, 0.1682, 0.6221], ["C", 0.3312, 0.5007, 0.6226], ["C", 0.4979, 0.8341, 0.6247], ["C", 0.4979, 0.335, 0.6237], ["C", 0.6654, 0.6682, 0.622], ["C", 0.8318, 0.001, 0.6234], ["C", 0.6647, 0.1667, 0.6216], ["C", 0.8318, 0.5013, 0.6219], ["C", 0.9986, 0.8353, 0.6243], ["C", 0.999, 0.3345, 0.6241], ["Si", 0.1663, 0.6667, 0.5787], ["Si", 0.3333, 0.0002, 0.5787], ["Si", 0.1662, 0.1669, 0.5787], ["Si", 0.333, 0.5001, 0.5789], ["Si", 0.4998, 0.8335, 0.5795], ["Si", 0.4994, 0.3336, 0.5792], ["Si", 0.6663, 0.6667, 0.5786], ["Si", 0.8331, 1.0, 0.5792], ["Si", 0.6662, 0.1665, 0.5784], ["Si", 0.8331, 0.5003, 0.5785], ["Si", 0.9997, 0.8337, 0.5794], ["Si", 1.0, 0.3337, 0.5793], ["C", 0.1667, 0.5, 0.5641], ["C", 0.3333, 0.8333, 0.5641], ["C", 0.1667, 1.0, 0.5641], ["C", 0.3333, 0.3333, 0.5641], ["C", 0.5, 0.6667, 0.5641], ["C", 0.5, 0.1667, 0.5641], ["C", 0.6667, 0.5, 0.5641], ["C", 0.8333, 0.8333, 0.5641], ["C", 0.6667, 1.0, 0.5641], ["C", 0.8333, 0.3333, 0.5641], ["C", 0.0, 0.6667, 0.5641], ["C", 0.0, 0.1667, 0.5641], ["Si", 0.1667, 0.5, 0.5201], ["Si", 0.3333, 0.8333, 0.5201], ["Si", 0.1667, 1.0, 0.5201], ["Si", 0.3333, 0.3333, 0.5201], ["Si", 0.5, 0.6667, 0.5201], ["Si", 0.5, 0.1667, 0.5201], ["Si", 0.6667, 0.5, 0.5201], ["Si", 0.8333, 0.8333, 0.5201], ["Si", 0.6667, 1.0, 0.5201], ["Si", 0.8333, 0.3333, 0.5201], ["Si", 0.0, 0.6667, 0.5201], ["Si", 0.0, 0.1667, 0.5201], ["C", 0.1667, 0.6667, 0.5054], ["C", 0.3333, 0.0, 0.5054], ["C", 0.1667, 0.1667, 0.5054], ["C", 0.3333, 0.5, 0.5054], ["C", 0.5, 0.8333, 0.5054], ["C", 0.5, 0.3333, 0.5054], ["C", 0.6667, 0.6667, 0.5054], ["C", 0.8333, 0.0, 0.5054], ["C", 0.6667, 0.1667, 0.5054], ["C", 0.8333, 0.5, 0.5054], ["C", 0.0, 0.8333, 0.5054], ["C", 0.0, 0.3333, 0.5054], ["Si", 0.1667, 0.6667, 0.4615], ["Si", 0.3333, 0.0, 0.4615], ["Si", 0.1667, 0.1667, 0.4615], ["Si", 0.3333, 0.5, 0.4615], ["Si", 0.5, 0.8333, 0.4615], ["Si", 0.5, 0.3333, 0.4615], ["Si", 0.6667, 0.6667, 0.4615], ["Si", 0.8333, 0.0, 0.4615], ["Si", 0.6667, 0.1667, 0.4615], ["Si", 0.8333, 0.5, 0.4615], ["Si", 0.0, 0.8333, 0.4615], ["Si", 0.0, 0.3333, 0.4615], ["C", 1.0, 0.5, 0.447], ["C", 0.1667, 0.8333, 0.447], ["C", 0.0, 0.0, 0.447], ["C", 0.1667, 0.3333, 0.447], ["C", 0.3333, 0.6667, 0.447], ["C", 0.3333, 0.1667, 0.447], ["C", 0.5, 0.5, 0.447], ["C", 0.6667, 0.8333, 0.447], ["C", 0.5, 1.0, 0.447], ["C", 0.6667, 0.3333, 0.447], ["C", 0.8333, 0.6667, 0.447], ["C", 0.8333, 0.1667, 0.447], ["Si", 1.0, 0.5, 0.403], ["Si", 0.1667, 0.8333, 0.403], ["Si", 0.0, 0.0, 0.403], ["Si", 0.1667, 0.3333, 0.403], ["Si", 0.3333, 0.6667, 0.403], ["Si", 0.3333, 0.1667, 0.403], ["Si", 0.5, 0.5, 0.403], ["Si", 0.6667, 0.8333, 0.403], ["Si", 0.5, 1.0, 0.403], ["Si", 0.6667, 0.3333, 0.403], ["Si", 0.8333, 0.6667, 0.403], ["Si", 0.8333, 0.1667, 0.403], ["C", 0.1667, 0.6667, 0.3884], ["C", 0.3333, 0.0, 0.3884], ["C", 0.1667, 0.1667, 0.3884], ["C", 0.3333, 0.5, 0.3884], ["C", 0.5, 0.8333, 0.3884], ["C", 0.5, 0.3333, 0.3884], ["C", 0.6667, 0.6667, 0.3884], ["C", 0.8333, 0.0, 0.3884], ["C", 0.6667, 0.1667, 0.3884], ["C", 0.8333, 0.5, 0.3884], ["C", 0.0, 0.8333, 0.3884], ["C", 0.0, 0.3333, 0.3884], ["H", 0.1667, 0.6667, 0.3635], ["H", 0.3333, 0.0, 0.3635], ["H", 0.1667, 0.1667, 0.3635], ["H", 0.3333, 0.5, 0.3635], ["H", 0.5, 0.8333, 0.3635], ["H", 0.5, 0.3333, 0.3635], ["H", 0.6667, 0.6667, 0.3635], ["H", 0.8333, 0.0, 0.3635], ["H", 0.6667, 0.1667, 0.3635], ["H", 0.8333, 0.5, 0.3635], ["H", 0.0, 0.8333, 0.3635], ["H", 0.0, 0.3333, 0.3635], ["Si", 0.9965, 0.497, 0.0006], ["Si", 0.1663, 0.8369, 0.9992], ["Si", 0.9985, 0.0013, 0.9993], ["Si", 0.1683, 0.3351, 0.9982], ["Si", 0.3348, 0.6703, 0.9986], ["Si", 0.3334, 0.1681, 0.999], ["Si", 0.5006, 0.5021, 0.0026], ["Si", 0.665, 0.8336, 0.0001], ["Si", 0.498, 0.9988, 0.9996], ["Si", 0.6699, 0.336, 0.9996], ["Si", 0.8371, 0.6694, 0.9997], ["Si", 0.8322, 0.1678, 0.9987], ["C", 0.1649, 0.6672, 0.0136], ["C", 0.3335, 0.0013, 0.0147], ["C", 0.1664, 0.1677, 0.0138], ["C", 0.3331, 0.5022, 0.0143], ["C", 0.4998, 0.8346, 0.0152], ["C", 0.5017, 0.3344, 0.0141], ["C", 0.6691, 0.6687, 0.0148], ["C", 0.8327, 0.0015, 0.0141], ["C", 0.6655, 0.167, 0.0139], ["C", 0.8332, 0.5015, 0.0152], ["C", 0.0009, 0.8365, 0.0148], ["C", 0.0003, 0.3325, 0.0143], ["Si", 0.1664, 0.6668, 0.0579], ["Si", 0.3332, 0.0001, 0.0582], ["Si", 0.1664, 0.1667, 0.0579], ["Si", 0.3332, 0.5004, 0.0584], ["Si", 0.4997, 0.8338, 0.0585], ["Si", 0.5003, 0.3334, 0.0585], ["Si", 0.6669, 0.6671, 0.0587], ["Si", 0.8335, 0.0006, 0.0581], ["Si", 0.6665, 0.1664, 0.0581], ["Si", 0.8333, 0.5003, 0.0586], ["Si", 0.0005, 0.8342, 0.0584], ["Si", 1.0, 0.3328, 0.0581], ["C", 0.1667, 0.5, 0.0731], ["C", 0.3333, 0.8333, 0.0731], ["C", 0.1667, 1.0, 0.0731], ["C", 0.3333, 0.3333, 0.0731], ["C", 0.5, 0.6667, 0.0731], ["C", 0.5, 0.1667, 0.0731], ["C", 0.6667, 0.5, 0.0731], ["C", 0.8333, 0.8333, 0.0731], ["C", 0.6667, 1.0, 0.0731], ["C", 0.8333, 0.3333, 0.0731], ["C", 0.0, 0.6667, 0.0731], ["C", 0.0, 0.1667, 0.0731], ["Si", 0.1667, 0.5, 0.1171], ["Si", 0.3333, 0.8333, 0.1171], ["Si", 0.1667, 1.0, 0.1171], ["Si", 0.3333, 0.3333, 0.1171], ["Si", 0.5, 0.6667, 0.1171], ["Si", 0.5, 0.1667, 0.1171], ["Si", 0.6667, 0.5, 0.1171], ["Si", 0.8333, 0.8333, 0.1171], ["Si", 0.6667, 1.0, 0.1171], ["Si", 0.8333, 0.3333, 0.1171], ["Si", 0.0, 0.6667, 0.1171], ["Si", 0.0, 0.1667, 0.1171], ["C", 0.1667, 0.6667, 0.1318], ["C", 0.3333, 0.0, 0.1318], ["C", 0.1667, 0.1667, 0.1318], ["C", 0.3333, 0.5, 0.1318], ["C", 0.5, 0.8333, 0.1318], ["C", 0.5, 0.3333, 0.1318], ["C", 0.6667, 0.6667, 0.1318], ["C", 0.8333, 0.0, 0.1318], ["C", 0.6667, 0.1667, 0.1318], ["C", 0.8333, 0.5, 0.1318], ["C", 0.0, 0.8333, 0.1318], ["C", 0.0, 0.3333, 0.1318], ["Si", 0.1667, 0.6667, 0.1756], ["Si", 0.3333, 0.0, 0.1756], ["Si", 0.1667, 0.1667, 0.1756], ["Si", 0.3333, 0.5, 0.1756], ["Si", 0.5, 0.8333, 0.1756], ["Si", 0.5, 0.3333, 0.1756], ["Si", 0.6667, 0.6667, 0.1756], ["Si", 0.8333, 0.0, 0.1756], ["Si", 0.6667, 0.1667, 0.1756], ["Si", 0.8333, 0.5, 0.1756], ["Si", 0.0, 0.8333, 0.1756], ["Si", 0.0, 0.3333, 0.1756], ["C", 1.0, 0.5, 0.1901], ["C", 0.1667, 0.8333, 0.1901], ["C", 0.0, 0.0, 0.1901], ["C", 0.1667, 0.3333, 0.1901], ["C", 0.3333, 0.6667, 0.1901], ["C", 0.3333, 0.1667, 0.1901], ["C", 0.5, 0.5, 0.1901], ["C", 0.6667, 0.8333, 0.1901], ["C", 0.5, 1.0, 0.1901], ["C", 0.6667, 0.3333, 0.1901], ["C", 0.8333, 0.6667, 0.1901], ["C", 0.8333, 0.1667, 0.1901], ["Si", 1.0, 0.5, 0.2342], ["Si", 0.1667, 0.8333, 0.2342], ["Si", 0.0, 0.0, 0.2342], ["Si", 0.1667, 0.3333, 0.2342], ["Si", 0.3333, 0.6667, 0.2342], ["Si", 0.3333, 0.1667, 0.2342], ["Si", 0.5, 0.5, 0.2342], ["Si", 0.6667, 0.8333, 0.2342], ["Si", 0.5, 1.0, 0.2342], ["Si", 0.6667, 0.3333, 0.2342], ["Si", 0.8333, 0.6667, 0.2342], ["Si", 0.8333, 0.1667, 0.2342], ["C", 0.1667, 0.6667, 0.2488], ["C", 0.3333, 0.0, 0.2488], ["C", 0.1667, 0.1667, 0.2488], ["C", 0.3333, 0.5, 0.2488], ["C", 0.5, 0.8333, 0.2488], ["C", 0.5, 0.3333, 0.2488], ["C", 0.6667, 0.6667, 0.2488], ["C", 0.8333, 0.0, 0.2488], ["C", 0.6667, 0.1667, 0.2488], ["C", 0.8333, 0.5, 0.2488], ["C", 0.0, 0.8333, 0.2488], ["C", 0.0, 0.3333, 0.2488], ["H", 0.1667, 0.6667, 0.2737], ["H", 0.3333, 0.0, 0.2737], ["H", 0.1667, 0.1667, 0.2737], ["H", 0.3333, 0.5, 0.2737], ["H", 0.5, 0.8333, 0.2737], ["H", 0.5, 0.3333, 0.2737], ["H", 0.6667, 0.6667, 0.2737], ["H", 0.8333, 0.0, 0.2737], ["H", 0.6667, 0.1667, 0.2737], ["H", 0.8333, 0.5, 0.2737], ["H", 0.0, 0.8333, 0.2737], ["H", 0.0, 0.3333, 0.2737], ["Ti", 0.3342, 0.5075, 0.7042], ["O", 0.5012, 0.1617, 0.8537], ["O", 0.4836, 0.9867, 0.9611], ["N", 0.6754, 0.7574, 0.8493], ["N", 0.3366, 0.5647, 0.8433], ["N", 0.3414, 0.1706, 0.9597], ["N", 0.4923, 0.6448, 0.7287], ["Ti", 0.7248, 0.9435, 0.8254], ["Ti", 0.1789, 0.6823, 0.7076], ["Ti", 0.9002, 0.5477, 0.8697], ["Ti", 0.9881, 0.1601, 0.8631], ["N", 0.6471, 0.2379, 0.7901], ["O", 0.0026, 0.7219, 0.902], ["O", 0.1752, 0.3449, 0.8751], ["N", 0.305, 0.8463, 0.7276], ["N", 0.9748, 0.1387, 0.9053], ["O", 0.6872, 0.0504, 0.7333], ["O", 0.4181, 0.9946, 0.8997], ["O", 0.8167, 0.5579, 0.778], ["Ti", 0.3142, 0.9987, 0.7039], ["O", 0.1797, 0.3413, 0.961], ["O", 0.4876, 0.3963, 0.837], ["O", 0.8106, 0.6492, 0.6752], ["N", 0.1964, 0.5202, 0.7315], ["Tb", 0.1077, 0.0196, 0.8108], ["O", 0.4877, 0.1602, 0.7273], ["O", 0.9805, 0.4809, 0.9625], ["Tb", 0.2219, 0.242, 0.9224], ["O", 0.6737, 0.8222, 0.6761], ["N", 0.8473, 0.6786, 0.9602], ["O", 0.7304, 0.5587, 0.8897], ["O", 0.1991, 0.0245, 0.9077], ["O", 0.8791, 0.9721, 0.795], ["O", 0.1854, 0.8348, 0.6752], ["O", 0.2587, 0.1654, 0.8509], ["O", 0.1974, 0.8929, 0.8414], ["O", 0.0584, 0.5642, 0.8446], ["Ti", 0.8339, 0.0203, 0.9324], ["Ti", 0.2878, 0.3684, 0.8349], ["Tb", 0.4857, 0.9969, 0.7656], ["O", 0.9845, 0.4602, 0.8996], ["O", 0.9942, 0.6529, 0.7248], ["Ti", 0.8331, 0.0588, 0.761], ["O", 0.6616, 0.9843, 0.9094], ["Tb", 0.1413, 0.6453, 0.9317], ["O", 0.3303, 0.3333, 0.7233], ["O", 0.0515, 0.8292, 0.7798], ["O", 0.182, 0.0292, 0.7252], ["O", 0.9935, 0.5201, 0.6755], ["Ti", 0.175, 0.5247, 0.8693], ["Ti", 0.1051, 0.3813, 0.7632], ["O", 0.8312, 0.8376, 0.9121], ["Ti", 0.4112, 0.6329, 0.7708], ["Ti", 0.3295, 0.016, 0.9395], ["O", 0.5176, 0.6875, 0.9066], ["Ti", 0.2954, 0.0305, 0.8689], ["O", 0.7936, 0.3459, 0.7297], ["O", 0.6897, 0.3444, 0.9616], ["N", 0.6884, 0.2646, 0.9004], ["O", 0.5003, 0.3727, 0.7772], ["Ti", 0.4869, 0.724, 0.8655], ["O", 0.1024, 0.2333, 0.8214], ["N", 0.8284, 0.1737, 0.9584], ["Tb", 0.6354, 0.5989, 0.9315], ["O", 0.9597, 0.9752, 0.8539], ["Ti", 0.8432, 0.7896, 0.8701], ["O", 0.0327, 0.1775, 0.7391], ["Ti", 0.4958, 0.2351, 0.81], ["O", 0.1808, 0.3309, 0.6762], ["N", 0.6579, 0.829, 0.9605], ["O", 0.5376, 0.9023, 0.8494], ["O", 0.8086, 0.1611, 0.6754], ["O", 0.0114, 0.0303, 0.6762], ["Ti", 0.4991, 0.343, 0.7366], ["O", 0.7503, 0.4221, 0.8456], ["O", 0.2867, 0.6839, 0.8911], ["O", 0.8946, 0.2371, 0.7757], ["O", 0.4985, 0.5262, 0.6752], ["O", 0.3557, 0.763, 0.7847], ["Ti", 0.59, 0.355, 0.8784], ["N", 0.164, 0.8475, 0.9589], ["Ti", 0.1408, 0.1559, 0.7055], ["Ti", 0.6591, 0.6883, 0.7058], ["O", 0.3104, 0.1493, 0.6749], ["O", 0.8107, 0.8025, 0.7351], ["O", 0.2741, 0.4416, 0.7866], ["O", 0.6662, 0.5104, 0.723], ["O", 0.8, 0.113, 0.8511], ["Ti", 0.8196, 0.3741, 0.7728], ["O", 0.503, 0.0264, 0.6762], ["O", 0.3057, 0.6457, 0.6761], ["O", 0.3482, 0.0749, 0.7934], ["O", 0.466, 0.3663, 0.9058], ["N", 0.3416, 0.6826, 0.9594], ["Ti", 0.9836, 0.8238, 0.9358], ["O", 0.5707, 0.6781, 0.7906], ["N", 0.6828, 0.3321, 0.6759], ["O", 0.9016, 0.698, 0.8419], ["Tb", 0.147, 0.7133, 0.8049], ["Ti", 0.8207, 0.323, 0.9362], ["Ti", 0.5071, 0.8177, 0.9378], ["O", 0.6575, 0.979, 0.7902], ["Ti", 0.8172, 0.4906, 0.6976], ["O", 0.9874, 0.9973, 0.9606], ["Ti", 0.6752, 0.1671, 0.7008], ["Ti", 0.6081, 0.0824, 0.8813], ["O", 0.0319, 0.4927, 0.7817], ["Ti", 0.9127, 0.7214, 0.7519], ["Tb", 0.6784, 0.5795, 0.8142]]}, "structure_after_r2scan": {"lattice_angstrom": [[9.228, 5.328, 0.0], [-9.228, 5.328, 0.0], [0.0, 0.0, 43.008]], "sites_fractional": [["Si", 0.9993, 0.502, 0.6371], ["Si", 0.1693, 0.8332, 0.637], ["Si", 0.0018, 0.0042, 0.638], ["Si", 0.1694, 0.3321, 0.6376], ["Si", 0.33, 0.6636, 0.6373], ["Si", 0.3305, 0.1648, 0.6371], ["Si", 0.5011, 0.5037, 0.6369], ["Si", 0.6694, 0.8322, 0.638], ["Si", 0.5011, 0.0034, 0.6374], ["Si", 0.6681, 0.3323, 0.6362], ["Si", 0.8302, 0.6642, 0.6369], ["Si", 0.8312, 0.1656, 0.6369], ["C", 0.1665, 0.6666, 0.6222], ["C", 0.334, 0.0003, 0.6224], ["C", 0.1668, 0.1669, 0.6219], ["C", 0.333, 0.5, 0.6223], ["C", 0.5, 0.8333, 0.6247], ["C", 0.4994, 0.3337, 0.6237], ["C", 0.6673, 0.6672, 0.6218], ["C", 0.8337, 0.0001, 0.6231], ["C", 0.6664, 0.1656, 0.6215], ["C", 0.8336, 0.5005, 0.6217], ["C", 0.0002, 0.8339, 0.6244], ["C", 0.0009, 0.3338, 0.6241], ["Si", 0.1666, 0.6665, 0.5786], ["Si", 0.3335, 0.0, 0.5787], ["Si", 0.1666, 0.1667, 0.5786], ["Si", 0.3331, 0.4998, 0.5787], ["Si", 0.5, 0.8333, 0.5794], ["Si", 0.4997, 0.3334, 0.5791], ["Si", 0.6667, 0.6667, 0.5785], ["Si", 0.8334, 0.9999, 0.579], ["Si", 0.6664, 0.1662, 0.5783], ["Si", 0.8333, 0.5001, 0.5784], ["Si", 1.0, 0.8335, 0.5794], ["Si", 0.0002, 0.3333, 0.5793], ["C", 0.1667, 0.5, 0.5641], ["C", 0.3333, 0.8333, 0.5641], ["C", 0.1667, 1.0, 0.5641], ["C", 0.3333, 0.3333, 0.5641], ["C", 0.5, 0.6667, 0.5641], ["C", 0.5, 0.1667, 0.5641], ["C", 0.6667, 0.5, 0.5641], ["C", 0.8333, 0.8333, 0.5641], ["C", 0.6667, 1.0, 0.5641], ["C", 0.8333, 0.3333, 0.5641], ["C", 0.0, 0.6667, 0.5641], ["C", 0.0, 0.1667, 0.5641], ["Si", 0.1667, 0.5, 0.5201], ["Si", 0.3333, 0.8333, 0.5201], ["Si", 0.1667, 1.0, 0.5201], ["Si", 0.3333, 0.3333, 0.5201], ["Si", 0.5, 0.6667, 0.5201], ["Si", 0.5, 0.1667, 0.5201], ["Si", 0.6667, 0.5, 0.5201], ["Si", 0.8333, 0.8333, 0.5201], ["Si", 0.6667, 1.0, 0.5201], ["Si", 0.8333, 0.3333, 0.5201], ["Si", 0.0, 0.6667, 0.5201], ["Si", 0.0, 0.1667, 0.5201], ["C", 0.1667, 0.6667, 0.5054], ["C", 0.3333, 0.0, 0.5054], ["C", 0.1667, 0.1667, 0.5054], ["C", 0.3333, 0.5, 0.5054], ["C", 0.5, 0.8333, 0.5054], ["C", 0.5, 0.3333, 0.5054], ["C", 0.6667, 0.6667, 0.5054], ["C", 0.8333, 0.0, 0.5054], ["C", 0.6667, 0.1667, 0.5054], ["C", 0.8333, 0.5, 0.5054], ["C", 0.0, 0.8333, 0.5054], ["C", 0.0, 0.3333, 0.5054], ["Si", 0.1667, 0.6667, 0.4615], ["Si", 0.3333, 0.0, 0.4615], ["Si", 0.1667, 0.1667, 0.4615], ["Si", 0.3333, 0.5, 0.4615], ["Si", 0.5, 0.8333, 0.4615], ["Si", 0.5, 0.3333, 0.4615], ["Si", 0.6667, 0.6667, 0.4615], ["Si", 0.8333, 0.0, 0.4615], ["Si", 0.6667, 0.1667, 0.4615], ["Si", 0.8333, 0.5, 0.4615], ["Si", 0.0, 0.8333, 0.4615], ["Si", 0.0, 0.3333, 0.4615], ["C", 1.0, 0.5, 0.447], ["C", 0.1667, 0.8333, 0.447], ["C", 0.0, 0.0, 0.447], ["C", 0.1667, 0.3333, 0.447], ["C", 0.3333, 0.6667, 0.447], ["C", 0.3333, 0.1667, 0.447], ["C", 0.5, 0.5, 0.447], ["C", 0.6667, 0.8333, 0.447], ["C", 0.5, 1.0, 0.447], ["C", 0.6667, 0.3333, 0.447], ["C", 0.8333, 0.6667, 0.447], ["C", 0.8333, 0.1667, 0.447], ["Si", 1.0, 0.5, 0.403], ["Si", 0.1667, 0.8333, 0.403], ["Si", 0.0, 0.0, 0.403], ["Si", 0.1667, 0.3333, 0.403], ["Si", 0.3333, 0.6667, 0.403], ["Si", 0.3333, 0.1667, 0.403], ["Si", 0.5, 0.5, 0.403], ["Si", 0.6667, 0.8333, 0.403], ["Si", 0.5, 1.0, 0.403], ["Si", 0.6667, 0.3333, 0.403], ["Si", 0.8333, 0.6667, 0.403], ["Si", 0.8333, 0.1667, 0.403], ["C", 0.1667, 0.6667, 0.3884], ["C", 0.3333, 0.0, 0.3884], ["C", 0.1667, 0.1667, 0.3884], ["C", 0.3333, 0.5, 0.3884], ["C", 0.5, 0.8333, 0.3884], ["C", 0.5, 0.3333, 0.3884], ["C", 0.6667, 0.6667, 0.3884], ["C", 0.8333, 0.0, 0.3884], ["C", 0.6667, 0.1667, 0.3884], ["C", 0.8333, 0.5, 0.3884], ["C", 0.0, 0.8333, 0.3884], ["C", 0.0, 0.3333, 0.3884], ["H", 0.1667, 0.6667, 0.3635], ["H", 0.3333, 0.0, 0.3635], ["H", 0.1667, 0.1667, 0.3635], ["H", 0.3333, 0.5, 0.3635], ["H", 0.5, 0.8333, 0.3635], ["H", 0.5, 0.3333, 0.3635], ["H", 0.6667, 0.6667, 0.3635], ["H", 0.8333, 0.0, 0.3635], ["H", 0.6667, 0.1667, 0.3635], ["H", 0.8333, 0.5, 0.3635], ["H", 0.0, 0.8333, 0.3635], ["H", 0.0, 0.3333, 0.3635], ["Si", 0.9956, 0.4943, 0.0009], ["Si", 0.1639, 0.8326, 0.9999], ["Si", 0.9978, 0.9995, 0.999], ["Si", 0.1671, 0.3321, 0.998], ["Si", 0.3355, 0.6702, 0.9983], ["Si", 0.3309, 0.1649, 0.9994], ["Si", 0.4982, 0.4991, 0.0087], ["Si", 0.6647, 0.8343, 0.9994], ["Si", 0.4985, 0.998, 0.0002], ["Si", 0.6709, 0.3346, 0.9997], ["Si", 0.8375, 0.667, 0.999], ["Si", 0.8331, 0.1672, 0.9982], ["C", 0.1649, 0.6644, 0.0136], ["C", 0.3328, 0.9992, 0.0148], ["C", 0.1653, 0.166, 0.0139], ["C", 0.3316, 0.5006, 0.0143], ["C", 0.4999, 0.8334, 0.0152], ["C", 0.501, 0.3324, 0.0141], ["C", 0.6677, 0.6667, 0.0139], ["C", 0.8324, 0.0, 0.0138], ["C", 0.6659, 0.1661, 0.014], ["C", 0.8331, 0.5002, 0.0152], ["C", 0.9992, 0.8346, 0.0148], ["C", 0.0007, 0.331, 0.0143], ["Si", 0.1665, 0.6666, 0.0579], ["Si", 0.3326, 0.9993, 0.0584], ["Si", 0.1654, 0.1657, 0.0579], ["Si", 0.332, 0.5002, 0.0591], ["Si", 0.4999, 0.8338, 0.0585], ["Si", 0.5002, 0.3324, 0.0592], ["Si", 0.6675, 0.6673, 0.0591], ["Si", 0.8331, 0.0007, 0.0579], ["Si", 0.667, 0.1664, 0.058], ["Si", 0.8338, 0.5002, 0.0586], ["Si", 0.0003, 0.8337, 0.0583], ["Si", 0.9998, 0.332, 0.058], ["C", 0.1667, 0.5, 0.0731], ["C", 0.3333, 0.8333, 0.0731], ["C", 0.1667, 1.0, 0.0731], ["C", 0.3333, 0.3333, 0.0731], ["C", 0.5, 0.6667, 0.0731], ["C", 0.5, 0.1667, 0.0731], ["C", 0.6667, 0.5, 0.0731], ["C", 0.8333, 0.8333, 0.0731], ["C", 0.6667, 1.0, 0.0731], ["C", 0.8333, 0.3333, 0.0731], ["C", 0.0, 0.6667, 0.0731], ["C", 0.0, 0.1667, 0.0731], ["Si", 0.1667, 0.5, 0.1171], ["Si", 0.3333, 0.8333, 0.1171], ["Si", 0.1667, 1.0, 0.1171], ["Si", 0.3333, 0.3333, 0.1171], ["Si", 0.5, 0.6667, 0.1171], ["Si", 0.5, 0.1667, 0.1171], ["Si", 0.6667, 0.5, 0.1171], ["Si", 0.8333, 0.8333, 0.1171], ["Si", 0.6667, 1.0, 0.1171], ["Si", 0.8333, 0.3333, 0.1171], ["Si", 0.0, 0.6667, 0.1171], ["Si", 0.0, 0.1667, 0.1171], ["C", 0.1667, 0.6667, 0.1318], ["C", 0.3333, 0.0, 0.1318], ["C", 0.1667, 0.1667, 0.1318], ["C", 0.3333, 0.5, 0.1318], ["C", 0.5, 0.8333, 0.1318], ["C", 0.5, 0.3333, 0.1318], ["C", 0.6667, 0.6667, 0.1318], ["C", 0.8333, 0.0, 0.1318], ["C", 0.6667, 0.1667, 0.1318], ["C", 0.8333, 0.5, 0.1318], ["C", 0.0, 0.8333, 0.1318], ["C", 0.0, 0.3333, 0.1318], ["Si", 0.1667, 0.6667, 0.1756], ["Si", 0.3333, 0.0, 0.1756], ["Si", 0.1667, 0.1667, 0.1756], ["Si", 0.3333, 0.5, 0.1756], ["Si", 0.5, 0.8333, 0.1756], ["Si", 0.5, 0.3333, 0.1756], ["Si", 0.6667, 0.6667, 0.1756], ["Si", 0.8333, 0.0, 0.1756], ["Si", 0.6667, 0.1667, 0.1756], ["Si", 0.8333, 0.5, 0.1756], ["Si", 0.0, 0.8333, 0.1756], ["Si", 0.0, 0.3333, 0.1756], ["C", 1.0, 0.5, 0.1901], ["C", 0.1667, 0.8333, 0.1901], ["C", 0.0, 0.0, 0.1901], ["C", 0.1667, 0.3333, 0.1901], ["C", 0.3333, 0.6667, 0.1901], ["C", 0.3333, 0.1667, 0.1901], ["C", 0.5, 0.5, 0.1901], ["C", 0.6667, 0.8333, 0.1901], ["C", 0.5, 1.0, 0.1901], ["C", 0.6667, 0.3333, 0.1901], ["C", 0.8333, 0.6667, 0.1901], ["C", 0.8333, 0.1667, 0.1901], ["Si", 1.0, 0.5, 0.2342], ["Si", 0.1667, 0.8333, 0.2342], ["Si", 0.0, 0.0, 0.2342], ["Si", 0.1667, 0.3333, 0.2342], ["Si", 0.3333, 0.6667, 0.2342], ["Si", 0.3333, 0.1667, 0.2342], ["Si", 0.5, 0.5, 0.2342], ["Si", 0.6667, 0.8333, 0.2342], ["Si", 0.5, 1.0, 0.2342], ["Si", 0.6667, 0.3333, 0.2342], ["Si", 0.8333, 0.6667, 0.2342], ["Si", 0.8333, 0.1667, 0.2342], ["C", 0.1667, 0.6667, 0.2488], ["C", 0.3333, 0.0, 0.2488], ["C", 0.1667, 0.1667, 0.2488], ["C", 0.3333, 0.5, 0.2488], ["C", 0.5, 0.8333, 0.2488], ["C", 0.5, 0.3333, 0.2488], ["C", 0.6667, 0.6667, 0.2488], ["C", 0.8333, 0.0, 0.2488], ["C", 0.6667, 0.1667, 0.2488], ["C", 0.8333, 0.5, 0.2488], ["C", 0.0, 0.8333, 0.2488], ["C", 0.0, 0.3333, 0.2488], ["H", 0.1667, 0.6667, 0.2737], ["H", 0.3333, 0.0, 0.2737], ["H", 0.1667, 0.1667, 0.2737], ["H", 0.3333, 0.5, 0.2737], ["H", 0.5, 0.8333, 0.2737], ["H", 0.5, 0.3333, 0.2737], ["H", 0.6667, 0.6667, 0.2737], ["H", 0.8333, 0.0, 0.2737], ["H", 0.6667, 0.1667, 0.2737], ["H", 0.8333, 0.5, 0.2737], ["H", 0.0, 0.8333, 0.2737], ["H", 0.0, 0.3333, 0.2737], ["Ti", 0.3406, 0.506, 0.7029], ["O", 0.4809, 0.1549, 0.8568], ["O", 0.4847, 0.984, 0.9617], ["N", 0.6735, 0.7579, 0.847], ["N", 0.3286, 0.585, 0.8387], ["N", 0.3405, 0.1667, 0.9602], ["N", 0.498, 0.6461, 0.7267], ["Ti", 0.7655, 0.9491, 0.8225], ["Ti", 0.1829, 0.6805, 0.7064], ["Ti", 0.8893, 0.5348, 0.8701], ["Ti", 0.0168, 0.1543, 0.8613], ["N", 0.6599, 0.233, 0.7917], ["O", 0.9992, 0.7133, 0.9019], ["O", 0.1815, 0.3522, 0.8705], ["N", 0.311, 0.8426, 0.7269], ["N", 0.9836, 0.1316, 0.9035], ["O", 0.6945, 0.0485, 0.7322], ["O", 0.4088, 0.9766, 0.9029], ["O", 0.822, 0.5519, 0.7776], ["Ti", 0.3201, 0.9957, 0.704], ["O", 0.1839, 0.3408, 0.9609], ["O", 0.4679, 0.3872, 0.8363], ["O", 0.8111, 0.6445, 0.6751], ["N", 0.1965, 0.5135, 0.7295], ["Tb", 0.1234, 0.012, 0.8092], ["O", 0.4944, 0.1566, 0.7271], ["O", 0.9767, 0.4757, 0.9629], ["Tb", 0.2259, 0.2363, 0.9223], ["O", 0.6809, 0.8218, 0.6757], ["N", 0.843, 0.6763, 0.9596], ["O", 0.7234, 0.5588, 0.8887], ["O", 0.1898, 0.0045, 0.9115], ["O", 0.9008, 0.9685, 0.7903], ["O", 0.1897, 0.8332, 0.6752], ["O", 0.2182, 0.1328, 0.8596], ["O", 0.1986, 0.8814, 0.8414], ["O", 0.0427, 0.5527, 0.8445], ["Ti", 0.8428, 0.0237, 0.9316], ["Ti", 0.2949, 0.3892, 0.8294], ["Tb", 0.5009, 0.9964, 0.7658], ["O", 0.9681, 0.45, 0.9007], ["O", 0.9984, 0.649, 0.7246], ["Ti", 0.8436, 0.058, 0.7583], ["O", 0.6714, 0.995, 0.9095], ["Tb", 0.1373, 0.6368, 0.9317], ["O", 0.3381, 0.3336, 0.7231], ["O", 0.0666, 0.8185, 0.7798], ["O", 0.1889, 0.0282, 0.7253], ["O", 0.9957, 0.5198, 0.6751], ["Ti", 0.174, 0.5252, 0.8671], ["Ti", 0.1136, 0.3768, 0.7607], ["O", 0.8333, 0.8354, 0.9111], ["Ti", 0.4274, 0.6357, 0.7686], ["Ti", 0.3243, 0.0067, 0.942], ["O", 0.523, 0.7041, 0.9043], ["Ti", 0.2803, 0.0123, 0.8711], ["O", 0.7973, 0.3431, 0.7293], ["O", 0.6865, 0.3421, 0.9618], ["N", 0.676, 0.263, 0.9013], ["O", 0.5108, 0.3662, 0.7778], ["Ti", 0.4898, 0.7359, 0.8629], ["O", 0.1282, 0.2283, 0.8167], ["N", 0.8324, 0.1735, 0.9578], ["Tb", 0.6355, 0.6075, 0.9296], ["O", 0.9499, 0.9564, 0.8484], ["Ti", 0.8357, 0.7805, 0.8688], ["O", 0.0413, 0.1785, 0.737], ["Ti", 0.5092, 0.2332, 0.8107], ["O", 0.1878, 0.3293, 0.6756], ["N", 0.6589, 0.83, 0.9596], ["O", 0.5387, 0.9176, 0.8519], ["O", 0.8115, 0.1583, 0.6749], ["O", 0.0148, 0.0278, 0.6759], ["Ti", 0.5044, 0.3387, 0.7365], ["O", 0.7289, 0.409, 0.8459], ["O", 0.2788, 0.6758, 0.8913], ["O", 0.9049, 0.2357, 0.7736], ["O", 0.5025, 0.5247, 0.6748], ["O", 0.3746, 0.7666, 0.7831], ["Ti", 0.5806, 0.3488, 0.88], ["N", 0.1595, 0.8374, 0.9598], ["Ti", 0.1493, 0.1534, 0.7039], ["Ti", 0.6687, 0.688, 0.7045], ["O", 0.3132, 0.1475, 0.6749], ["O", 0.8194, 0.7951, 0.7336], ["O", 0.2872, 0.4473, 0.7844], ["O", 0.6669, 0.5041, 0.7226], ["O", 0.8404, 0.1188, 0.8455], ["Ti", 0.8299, 0.3709, 0.7724], ["O", 0.5062, 0.0259, 0.6759], ["O", 0.3088, 0.6433, 0.6756], ["O", 0.3618, 0.0725, 0.7948], ["O", 0.4643, 0.3762, 0.9078], ["N", 0.3459, 0.6813, 0.9589], ["Ti", 0.984, 0.8194, 0.935], ["O", 0.5868, 0.6744, 0.7873], ["N", 0.6867, 0.3301, 0.6757], ["O", 0.8929, 0.6848, 0.8419], ["Tb", 0.1639, 0.703, 0.8049], ["Ti", 0.8174, 0.3212, 0.9362], ["Ti", 0.5081, 0.8217, 0.9376], ["O", 0.6795, 0.9776, 0.789], ["Ti", 0.8203, 0.4867, 0.6977], ["O", 0.9878, 0.9961, 0.9603], ["Ti", 0.6783, 0.1648, 0.6999], ["Ti", 0.5892, 0.0709, 0.8837], ["O", 0.0402, 0.4881, 0.781], ["Ti", 0.9219, 0.7177, 0.7525], ["Tb", 0.6778, 0.5681, 0.8136]]}, "definitions": "The barrier for holes is the channel's valence edge less the insulator's, and that for electrons is the insulator's conduction edge less the channel's. By our own rule, the glass's valence edge passes over one filled level for every 20 anions, which in oxides usually puts it 0.2 to 0.7 eV under the highest, and with nitrogen can put it further. Its conduction edge passes over up to as many empty levels that are spread over fewer than ten atoms.", "run_times": ["r²SCAN and HSE06 on the channel's crystal in our DFT code (8 atoms): 8 s on 16 vCPUs (Intel Xeon).", "melt, quench and vibrations of the glass with PET-MAD, 6 runs (109 atoms): 2,028 to 2,793 s each on 4 vCPUs (AMD EPYC).", "r²SCAN relaxation of the glass in our DFT code, 6 runs (109 atoms): 340 to 1,293 s each on 16 vCPUs (Intel Xeon).", "levels of the glass in our DFT code, once with HSE06 and twice with dielectric-dependent PBE0, 6 runs (109 atoms): 410 to 664 s each on 16 vCPUs (Intel Xeon).", "melt and quench of the insulator on the channel with PET-MAD, 10 runs (277 atoms): 1,027 to 2,147 s each on 16 vCPUs (AMD EPYC).", "r²SCAN relaxation of the stack in our DFT code, 10 runs (373 atoms): 274 to 727 s each on 16 vCPUs (Intel Xeon)."]}